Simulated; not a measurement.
{"property": "adsorption energy", "adsorbate": "Cl2", "adsorbate_name": "chlorine", "adsorbate_formula": "Cl2", "surface": "bare W(110)", "series": ["Adsorption of the halogens on bare W(110), changing the halogen", "Adsorption of chlorinating gases on bare W(110), changing the gas", "Adsorption of Cl2 on the close-packed faces of bare metals, changing the metal", "Adsorption of Cl2 on the metals, nitrides and oxides that meet in selective deposition, changing the surface"], "definition": "The energy of the slab with one adsorbate, less those of the relaxed clean slab and the free adsorbate, so that a negative one means binding. It has no zero-point, thermal or spin–orbit term.", "method": "Plane-wave PAW DFT, with a dipole correction and Gaussian smearing of 0.2 eV, extrapolated to none. r²SCAN+rVV10 relaxed the slabs at a cutoff of 570 eV with a Γ-centred 3×3 mesh. rev-vdW-DF2, vdW-DF2 and RPBE each relaxed the lowest structure and its references again, with no search of its own (so a looser form may be lower in it) and with the slab scaled to its own lattice, at 510 eV (570 for vdW-DF2). The free adsorbate is in a box, at Γ with 0.01 eV of smearing. The DFT code's cutoffs are the middle of a smooth edge, and its single points have its search for lower electronic states. The slab's runs have no spin.", "slab": "The slab was cut from the bulk crystal, with 4 atomic layers. The lowest 2 are held at the bulk's places. Its cell has 64 W, and one adsorbate on one side, which is 0.88 per nm².", "search": "The learned potential PET-MAD with D3 and another learned potential proposed poses from 208 starts and 24 further moves. DFT took a few steps in 4 trials, and went on to relax 2. The search was for the whole molecule, and didn't look for its reactions, whose products may lie much lower. Starts were put in contact, so a barrier may lie between the gas and a structure here.", "known_errors": "Against 21 measured energies of atoms, CH₃, CO and NO on late transition metals, most at a higher coverage than ours, r²SCAN+rVV10 failed our check. It missed them by 0.55 eV on average (23% of their mean), always binding too strongly, and changes between like cases by 0.14 eV (38%). The other methods' errors in the energies were 20% in rev-vdW-DF2, 8% in vdW-DF2 and 8% in RPBE. For CO and NO alone r²SCAN+rVV10's error was 51%, and it put CO on another site on 4 of 5 metals where it is measured on top. None of those adsorbates had Cl. Against the RPA on its own structures, on Cu, Ru, Mo and TiN, r²SCAN+rVV10 bound molecules more strongly by 0.42 eV on average (44%, in 38 cases), and atoms and radicals by 0.45 eV (12%, in 17). rev-vdW-DF2 did so by 21% and 13%. In 70 random cases, two searches that were at least as thorough as this one differed by over 0.05 eV in five (by up to 1.2 eV, or about 50%), and in a sixth only one of them found a minimum with the molecule whole. So a lower structure is missed in a few per cent or more. In 25 cases, 1.3 to 2 times the area moved the energy by 0.02 eV on average (1%), and 0.19 at most. On ten metallic faces two more held layers moved CO's and O's energies by 0.06 eV on average (2%), and by 0.13 at most.", "outcome": "No start stayed whole when DFT relaxed it, even one that began with no bond to the surface, so there is no value for the whole adsorbate. The rest is for the lowest product of those starts or of the same at other sites, which needn't be the lowest that there is.", "energy_of_that_product_eV": {"r²SCAN+rVV10": -6.22, "rev-vdW-DF2": -5.7, "vdW-DF2": -5.02, "RPBE": -4.83}, "agreement": "The 4 functionals agree on the sign. They span 1.39 eV, or 22% of r²SCAN+rVV10's value.", "in_r²SCAN+rVV10": {"geometry": {"about": "A bond here is a distance within 0.4 Å of the sum of two covalent radii, or 0.3 Å with H.", "binding": "It is split into 2 × Cl (bonded to the surface's W). Within the adsorbate 1 Cl–Cl bond opened.", "bonds_to_the_surface": {"adsorbate Cl to surface W": {"ang": [2.48, 2.48, 2.57, 2.57, 2.57, 2.57], "bond_index_ICOBI": [0.35, 0.35, 0.3, 0.3, 0.3, 0.3]}}, "height_of_its_lowest_Cl_over_the_outermost_W_ang": 1.91, "largest_move_in_the_slab_but_for_H_ang": {"W": 0.07}, "shortest_distance_to_its_periodic_images_ang": 6.68}, "rVV10's_term_within_the_whole_eV": -0.37, "bader_charges_e": {"net_on_the_adsorbate's_atoms": -1.27, "at_its_closest_bonds_before_and_after": {"adsorbate Cl": [0.0, -0.64], "surface W": [-0.06, 0.17]}}, "dipole_of_the_free_adsorbate_debye": 0.0, "work_function_clean_and_covered_eV": [4.99, 4.71], "d_band_centre_of_the_clean_site_from_the_fermi_level_eV": {"W": 0.0}, "structure": {"about": "In Å, from the slab's nearest atom, with z along the outward normal.", "cell_ang": [[10.951, 0.0, 0.0], [-3.65, 10.325, 0.0], [0.0, 0.0, 24.0]], "adsorbate": ["Cl 1.29 -0.93 1.91", "Cl -3.03 -1.75 1.91"], "nearest_atoms_of_the_slab": ["W 0.00 0.00 0.00", "W -1.73 -2.68 0.00", "W -4.54 -2.63 0.03", "W 2.81 -0.05 0.03", "W 0.96 -2.66 0.03", "W -2.70 -0.03 0.03", "W -5.49 -0.03 -0.02", "W 3.76 -2.66 -0.02", "W -3.60 -5.23 -0.02", "W 1.86 2.55 -0.02"]}}, "as_the_other_functionals_relaxed_it": {"rev-vdW-DF2": {"lattice_longer_by_percent": 0.3, "bond_from_its_Cl_to_W_ang": 2.49}, "vdW-DF2": {"lattice_longer_by_percent": 2.7, "bond_from_its_Cl_to_W_ang": 2.57}, "RPBE": {"lattice_longer_by_percent": 1.1, "bond_from_its_Cl_to_W_ang": 2.52}}, "orbital_levels_from_the_vacuum_eV": {"about": "An empty level within 1.2 eV of the vacuum is left out.", "r²SCAN+rVV10": {"free_adsorbate": {"highest_filled": -7.58, "lowest_empty": -4.12}}}, "runs_below": "They are those on the slab with its adsorbate, and any that ran out of memory. The references' had like inputs, and are left out with their warnings. The first steps were stopped after six on purpose, which the DFT code can call a failure.", "run_times": ["relaxations with a learned potential, and not DFT (66 atoms): 18 s on one shared H100.", "search for poses with the learned potential PET-MAD-S 1.6.0 and D3 (66 atoms): 290 s on 16 vCPUs (AMD EPYC).", "r²SCAN+rVV10 first steps from several poses in the DFT code (66 atoms): 1,076 s on 8 vCPUs (AMD EPYC).", "r²SCAN+rVV10 relaxation, 2 runs (66 atoms): 317 to 788 s each on 8 vCPUs (AMD EPYC).", "r²SCAN+rVV10 single point (66 atoms): 1,381 s on 8 vCPUs (Intel Xeon).", "rev-vdW-DF2 relaxation (66 atoms): 146 s on 8 vCPUs (AMD EPYC).", "rev-vdW-DF2 single point (66 atoms): 101 s on 8 vCPUs (AMD EPYC).", "vdW-DF2 relaxation (66 atoms): 306 s on 8 vCPUs (AMD EPYC).", "vdW-DF2 single point (66 atoms): 122 s on 8 vCPUs (AMD EPYC).", "RPBE relaxation (66 atoms): 165 s on 8 vCPUs (AMD EPYC).", "RPBE single point (66 atoms): 100 s on 8 vCPUs (AMD EPYC)."]}